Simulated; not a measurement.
{"formula": "V3RhN", "space_group": "Pm-3m", "property": "orbital make-up of the electronic states", "method": {"name": "r²SCAN, with Löwdin's projections of the states", "program": "our DFT code", "known_error": "In our tests on 61 crystals, our DFT code and VASP agreed within 0.05 eV on a centre and 1 point on a share nine times in ten, but another choice of orbitals often changes a share by 10 to 60% of itself, and typically moves a centre by 0.1 eV, or by 0.3 for an early metal's d and 0.7 for a metal's p."}, "notes": ["Our DFT code projects the states on free atoms' orbitals, made orthogonal by Löwdin's method, and our own script averages over energy, so counts and shares are approximate.", "A shell's centre is the mean energy of the middle 80% of its filled states, over all its element's atoms, and its marks are the means around their 10% and 90% points. Its count includes its share of the bonds, so a formally empty shell has one too.", "What a shell has below the lowest energy that is counted, as in the 2s bands of N, O and F, is left out, so its count can be short.", "Energies are from the Fermi level, and states are counted down to −12 eV. A shell may have gaps between its marks, so its centre is a mean and needn't be a level. Weight in a distant band can pull a mark far out, and the centre too.", "Densities of states are of both spins, and are converged to about 5%, except beside narrow peaks and in dips. Those at the Fermi level are averaged over about 0.1 eV, so beside a steep edge they take in its tail.", "The rest of the states lies in shells that aren't named, such as most elements' outer s, or in no orbital, as between the atoms. Most metals' empty p shells aren't projected on, so their neighbours' counts and shares take in part of that weight.", "The remaining notes are on the crystal's structure and ground state.", "r²SCAN can give a metal moments that are too large, or that the real one lacks, and can choose the wrong order."], "values": {"filled_shells": {"V 3d": {"electrons_per_atom": 3.8, "centre_eV": -2.14, "lower_mark_eV": -5.8, "upper_mark_eV": -0.4}, "Rh 4d": {"electrons_per_atom": 8.3, "centre_eV": -2.9, "lower_mark_eV": -4.0, "upper_mark_eV": -1.0}, "N 2p": {"electrons_per_atom": 4.1, "centre_eV": -6.38, "lower_mark_eV": -7.6, "upper_mark_eV": -4.3}}, "states_at_the_fermi_level_per_eV_per_atom": 0.66, "mean_states_per_eV_per_atom_in_ranges_from_the_fermi_level": {"−1.5 to 0 eV": 0.97, "−0.3 to 0 eV": 0.69, "0 to 0.3 eV": 0.76, "0 to 1.5 eV": 1.05}, "shares_at_the_fermi_level_percent": {"V 3d": 76, "Rh 4d": 15, "N 2p": 1, "the rest": 8}, "states_at_the_fermi_level_per_eV_per_atom_of_its_element": {"V 3d": 0.84, "Rh 4d": 0.5, "N 2p": 0.031}}, "structure": {"cell": {"a": 3.9}, "sites": [["V", "3c", 0, 0.5, 0.5], ["Rh", "1a", 0, 0, 0], ["N", "1b", 0.5, 0.5, 0.5]], "relaxed_in": "r²SCAN", "starting_structure": "a calculated one from the Alexandria database"}, "ground_state": {"method": "r²SCAN", "program": "our DFT code", "energy_above_hull_meV_per_atom": 78, "magnetic_order": "antiferromagnetic"}, "notes_on_the_results": {"notes": ["Within 1.5 eV of the Fermi level the density of states, per eV and atom and averaged over about 0.1 eV, is highest (1.40) at −0.95 eV. It stays above half of that from −1.43 to −0.18 eV. Within 1.5 eV of the Fermi level it is lowest (0.60) at the lower end of that range."]}, "run_times": {"this_property": ["Our DFT code, r²SCAN single point with density of states (10 atoms, 405 k-points, 2,601-point k-mesh for the density of states, spin-polarised): 19 s on 16 vCPUs (AMD EPYC)."]}}